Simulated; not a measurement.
{"formula": "LaPd3Ge2", "space_group": "P6_3/mmc", "property": "optical response and colour of a metal", "method": {"name": "r²SCAN", "program": "dft", "known_error": "In our tests on 21 metals, its reflectance near 633 nm missed the measured one by 4 percentage points in the median, but by 19 to 28 in copper, TiN and AuAl₂, and in an earlier test by 38 in VN."}, "notes": ["The spectrum is that of independent particles, without local fields or spin–orbit coupling. The free electrons' damping isn't calculated, but taken as 0.1 eV. The transitions between bands are smeared by 0.1 eV, and their lifetimes, which would smooth peaks and dips, are left out.", "A reflectance is a flat surface's at normal incidence, and the colour is that of its mirror reflection in daylight. They and ε are means over polarisations. The film is free-standing and has that mean ε, and the sunlight is AM1.5G. The sphere is far smaller than the wavelength, and a value for a range is a mean over photon energy.", "r²SCAN misplaces the f levels of La, so the transitions from or to them are unreliable.", "The lowest plasmon is taken as the first energy at which ε₁ rises through zero with an ε₂ under 2, or under 5 if that zero is sharp. The strongest peak of energy loss can lie far higher."], "caution": "The crystal's structure or ground state is in some doubt; see the notes after the results.", "structure": {"cell": {"a": 4.342, "c": 13.773}, "sites": [["La", "2b", 0, 0, 0.25], ["Pd", "2a", 0, 0, 0], ["Pd", "4f", "1/3", "2/3", 0.084], ["Ge", "4f", "1/3", "2/3", 0.6053]], "relaxed_in": "r²SCAN", "starting_structure": "a calculated one from the Alexandria database"}, "values": {"unscreened_plasma_energy_of_free_electrons_eV": 5.14, "least_unscreened_plasma_energy_over_polarisations_eV": 3.42, "polarisation_of_plasmon_and_onset": "across c", "lowest_plasmon_eV": 6.34, "interband_onset_eV": null, "reflectance_percent": {"450 nm": 43, "550 nm": 50, "633 nm": 55, "650 nm": 56}, "permittivity_at_633_nm": {"ε1": -3.2, "ε2": 13}, "interband_ε2": {"0.5 eV": 60, "0.75 eV": 45, "1 eV": 23, "1.25 eV": 19, "1.5 eV": 15, "2 eV": 12, "3 eV": 9.9, "5 eV": 6.9}, "plasmonic_quality_−ε1/ε2_at_633_nm": 0.24, "colour_CIELAB": {"L*": 76, "a*": 3, "b*": 8, "C*": 9}, "sunlight_absorbed_by_an_opaque_piece_percent": 39, "daylight_through_a_10_nm_film_percent": 36, "width_of_hyperbolic_range_eV": 0.0, "absorption_of_a_small_sphere_in_water_um2_per_um3": {"400 to 700 nm": 23, "700 to 1350 nm": 5.9}, "mean_interband_ε2_from_800_to_2500_nm": 30}, "ground_state": {"method": "r²SCAN", "program": "dft", "energy_above_hull_meV_per_atom": 60, "magnetic_order": "none"}, "notes_on_the_results": {"notes": ["The free electrons' plasma energy is 5.14 eV (5.8 across c and 3.4 along c). The plasmon is given for light polarised across c, where the crystal conducts best. That polarisation's ε₁ first rises through zero at 3.02 eV, but with an ε₂ of 8.4 that is too damped to count as a plasmon. The lowest zero that is sharp, or has little loss, is the plasmon at 6.34 eV. By axis, the lowest plasmons are: 6.34 eV (a zero at 3.02 eV is too damped) across c and none under 8 eV (a zero at 1.20 eV is too damped) along c.", "Up to 8 eV, the mean ε₂ of the transitions between bands has a local peak of 6.0 at 7.0 eV. For light polarised across c, the ε₂ of the transitions between bands is already over 1 at 0.3 eV, the lowest energy that is looked at, so no onset is given. A clear window, in which it stays under 1 just above the plasmon, is looked for only where the plasmon lies under 5 eV.", "At 633 nm, by axis, ε is −6.6 + 11i across c and 3.7 + 17i along c. Depending on the polarisation, it reflects 59% across c and 48% along c, a contrast of 12 points by the unrounded values.", "The absorption of a small sphere of it in water has no strong, clear peak between 0.5 and 5 eV, but rises to 62 μm² per μm³ by 5 eV. The sphere's plasmon needs ε₁ near −3.5 and a small ε₂.", "From 1.20 eV to 2.49 eV, ε₁ is negative for one polarisation and positive for another, and that is the widest of several such stretches. But to count as hyperbolic it has to be larger in size than ε₂ in both, and no such range is 0.05 eV wide. Within that stretch it comes nearest at 1.48 eV, where ε is −17 + 14i across c and 5.7 + 19i along c.", "The remaining notes are on the crystal's structure and ground state.", "The crystal lies 60 meV per atom above another structure of this formula, one from Alexandria in space group C2/m."]}, "run_times": {"this_property": ["r²SCAN single point with independent-particle optics (12 atoms, 400 k-points, 216 bands, k·p interpolation between the k-points): 4.1 min on 4 vCPUs (Intel Xeon)."]}}